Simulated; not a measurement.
{"formula": "CaV2O6", "space_group": "C2/m", "property": "the electronic and static permittivities, Born charges and optical vibrations at Γ", "method": {"name": "the dielectric response, starting from the crystal as relaxed in r²SCAN+rVV10", "program": "our DFT code", "run_in": "r²SCAN+rVV10", "as_run": ["Our DFT code calculated the response to a field by perturbation theory in r²SCAN, and the vibrations at Γ from displacements in r²SCAN+rVV10, for the relaxed crystal."], "by_quantity": ["birefringence: r²SCAN, of the electrons alone, at long wavelengths; in size", "electronic permittivity: r²SCAN", "refractive index: r²SCAN, of the electrons alone, at long wavelengths"], "in_general": "Perturbation theory gives the electronic permittivity and, except in most magnets, the Born charges. Where it can't take the ground state's functional, another stands in. Harmonic vibrations give the ions' part. Against measurements, r²SCAN's electronic permittivity was typically 5% off (HSE06's 2%), at worst 31% high or 66% low, and the top frequency 3%. Across 120 crystals, r²SCAN's static permittivity was typically 4% off below 20, and 21% above. Our DFT code gives the electrons' response and force constants. A repeat uses VASP. Our own scripts take slopes where runs give only forces or Berry phases, impose symmetry and sum rules, find the modes, and apply Gonze and Lee's formulas."}, "notes": ["Our DFT code calculated the response to a field by perturbation theory in r²SCAN, and the vibrations at Γ from displacements in r²SCAN+rVV10, for the relaxed crystal."], "structure": {"cell": {"a": 9.726, "b": 3.629, "c": 7.103, "beta": 105.16}, "sites": [["Ca", "2a", 0, 0, 0], ["V", "4i", 0.2251, 0, 0.6662], ["O", "4i", 0.0706, 0, 0.7141], ["O", "4i", 0.259, 0, 0.4015], ["O", "4i", 0.3508, 0, 0.8786]], "relaxed_in": "r²SCAN+rVV10", "starting_structure": "a calculated one from the Materials Project"}, "values": {"electronic_permittivity": "3.93 (in r²SCAN)", "static_permittivity": 11.8, "refractive_index": "1.983 (in r²SCAN)", "birefringence": "0.243 (in r²SCAN)", "lowest_optical_vibration_at_Γ_in_cm⁻¹": 101, "highest_vibration_at_Γ_without_the_longitudinal_shift_in_cm⁻¹": 993, "highest_vibration_at_Γ_with_the_longitudinal_shift_in_cm⁻¹": 1044}, "notes_on_the_results": {"notes": ["Electronic permittivity ε∞, with the ions held: 4.53 along b, and from 3.55 to 3.72 in the plane of a and c, with a mean of 3.93. Well below the gap and above the vibrations, the mean gives a refractive index of 1.983, and the birefringence is 0.243.", "Born charges in e, as means over directions: Ca +2.87 (principal values +2.41, +3.00 and +3.20), V +4.36 (principal values +3.46, +3.70 and +5.93), O1 −1.51 (principal values −3.02, −0.82 and −0.71), O2 −2.40 (principal values −4.82, −1.83 and −0.53), O3 −1.89 (principal values −3.40, −1.50 and −0.77).", "Static permittivity, with the ions free and the cell held: 18.1 along b, and from 8.28 to 8.96 in the plane of a and c, with a mean of 11.8. Of the 7.84 that the ions add to the mean, 1.72 comes from the vibration at 354 cm⁻¹ (kinetic energy 73% O and 21% Ca), 1.48 from that at 492 cm⁻¹ (91% O) and 1.26 from that at 243 cm⁻¹ (77% O and 23% V). The lowest vibration that adds 0.1 or more is at 119 cm⁻¹ (78% O and 19% Ca), and adds 0.69. The polar vibrations' mean frequency, weighted by what each adds and taken over inverse squares, is 244 cm⁻¹.", "Optical vibrations at Γ, without the longitudinal shift, run from 101 to 993 cm⁻¹, and number 24. The lowest one's kinetic energy is 68% O and 32% V, and the highest one's 80% O and 20% V. With the field that a long polar wave brings, the highest frequency in any direction is 1044 cm⁻¹, and that vibration's kinetic energy is 73% O and 27% V."]}, "run_times": {"this_calculation": ["Our DFT code, r²SCAN+rVV10 finite-difference Γ-point phonons with their ground state (9 atoms, 100 k-points): 71 s on 16 vCPUs (Intel Xeon).", "Our DFT code, r²SCAN DFPT permittivity and Born charges with their ground state (9 atoms, 100 k-points, 100-point k-mesh for the density and further k-points of its own for the field's response): 6 s on 16 vCPUs (AMD EPYC).", "Together these used 21 vCPU-minutes."]}}